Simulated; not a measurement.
{"formula": "Ba2SrSeO6", "space_group": "Fm-3m", "property": "point defect", "of": {"defect": "Ba vacancy"}, "method": {"name": "r²SCAN supercell at one k-point, searched from several starting structures in PBEsol, corrected for its size, and set against HSE06's band edges", "program": "VASP 6.6.1, with our DFT code for the band edges and the permittivity, and pydefect 0.10.1 for the correction", "known_error": "This sort of defect wasn't checked systematically, but donors' levels deeper than 0.1 eV were 0.4 eV from measured ones on average, and anion vacancies' 0.6 eV, and localised holes were up to 0.8 eV too deep; formation energies were 0.5 eV off for Schottky and Frenkel pairs, nearly all in halides, and a like calculation of neutral oxygen vacancies was 0.8 eV off."}, "notes": ["At a charge of 0 or above, the vacancy's holes can bond the anions around it in many ways. So further starting structures brought those anions together, or moved one towards the empty site. The most promising new structures, if any, were also relaxed in r²SCAN, and count where it finds them clearly lower. A still lower one isn't ruled out.", "The remaining notes are on the crystal's structure and ground state.", "The gap in r²SCAN is typically 20 to 30% too narrow, by our tests."], "caution": "Some of these results are doubtful; see the notes after them.", "structure": {"cell": {"a": 8.379}, "sites": [["Ba", "8c", 0.25, 0.25, 0.25], ["Sr", "4a", 0, 0, 0], ["Se", "4b", 0.5, 0.5, 0.5], ["O", "24e", 0.2838, 0, 0]], "relaxed_in": "r²SCAN", "starting_structure": "a calculated one from the Materials Project"}, "values": {"host_band_gap_eV": 4.57, "stable_charges": null, "transition_levels": [{"charges": "+2/+1", "above_valence_band_eV": null, "below_conduction_band_eV": null}, {"charges": "+1/0", "above_valence_band_eV": null, "below_conduction_band_eV": null}, {"charges": "0/-1", "above_valence_band_eV": null, "below_conduction_band_eV": null}, {"charges": "-1/-2", "above_valence_band_eV": 1.17, "below_conduction_band_eV": 3.4, "kind": "hole localised at the defect"}], "formation_energy_with_fermi_level_at_valence_band_top_eV": {"+2": null, "+1": null, "0": null, "-1": null, "-2": null}, "formation_energy_with_fermi_level_in_mid_gap_eV": null, "growth_for_these_energies": {"favours_the_defect": "most", "chemical_potentials_from_elements_at_0_K_eV": {"Ba": -4.7}, "in_equilibrium_with": ["O₂ gas at 1000 K and 1 bar", "solid SrO from the Materials Project", "solid BaSeO₃ from the Materials Project"]}, "opposite_growth": {"chemical_potentials_from_elements_at_0_K_eV": {"Ba": -4.14}, "in_equilibrium_with": ["solid BaO from the Materials Project", "solid SrO from the Materials Project", "solid BaSeO₃ from the Materials Project"], "adds_to_formation_energy_eV": 0.56}, "unpaired_electrons": {"+2": null, "+1": null, "0": null, "-1": null, "-2": null}}, "ground_state": {"method": "r²SCAN", "program": "our DFT code", "energy_above_hull_meV_per_atom": 0, "magnetic_order": "none"}, "notes_on_the_results": {"notes": ["Charges from +2 to −2 were calculated, in a supercell of 60 atoms whose images lie 10.3 Å apart. There, at one mean-value k-point, away from Γ, VASP relaxed 21 defect structures with PBEsol, and then, with r²SCAN, the best at each charge that the defect held. A relaxation stops, often at its first step in the second functional, once it is predicted to gain under 4 meV more in the first or 8 meV in the second, and that gain is counted. One that runs out of steps may have up to 50 meV left. The size correction (after Kumagai and Oba) uses a static permittivity of 16.8.", "Aligned by the mean electrostatic potential, HSE06's valence-band top lies 0.82 eV below r²SCAN's, and its conduction-band bottom 0.38 eV above r²SCAN's, whose gap is 3.37 eV with the supercell's settings. Unless it is said below, a deep level stays put while those edges move, so its depth changes by that edge's shift.", "The charges' crossing (+1/−2) lies 0.91 eV above the valence-band top. At the level (−1/−2) the hole is localised on a pair of O that were 2.53 Å apart. Its energy is taken from the orbital that it empties, in the distorted cell with that orbital filled, since r²SCAN would spread it out, and moves with the valence-band top from r²SCAN to HSE06.", "At a charge of −2, its 12 nearest O (at first 2.98 Å away) move about 0.15 Å outwards, its 4 nearest Sr (at first 3.63 Å away) move about 0.2 Å inwards, and its 4 nearest Se (at first 3.63 Å away) move about 0.1 Å outwards. At a charge of +1, with one unpaired electron and 90% of the atoms' spin on two O, one O atom nearby moves 2.2 Å towards the site, and then has 1 O at 1.33 Å. At a charge of +2, with two unpaired electrons and 90% of the atoms' spin on two O, one O atom nearby moves 2.0 Å towards the site, and then has 1 O at 1.24 Å, while one other O atom moves 1.9 Å towards the site. At a charge of −1 the defect has the localised hole. It is shared by two O, which close from 2.53 to 2.22 Å and hold 50% and 39% of its orbital.", "Where this defect's charge is +2 or +1, an atom has left its site, or a carrier lies some way off, so the defect has no clear centre. The size correction's point charge is then put at whichever of several places, among the defect's parts, makes the correction largest. One point charge describes so extended a defect only roughly, so those energies and their levels are less sure.", "The closed shell at a charge of 0 came out unstable beside a stable open one, from whose structure it wasn't started. So a lower form or spin of it may have been missed, and its energy and levels aren't settled. With the Fermi level at the valence-band top, Sr on Ba's site and a distant vacancy of Sr together cost 2.6 eV less, so there this vacancy may turn into such a pair. By this method a hole also traps itself in the perfect crystal, by 0.49 eV, so no more than the rest of its depth binds it to the defect.", "These numbers aren't settled, and are only for information. The charges that came out stable are +2, +1, −1 and −2.", "O₂ is taken as no richer than at 1000 K and 1 bar, and all else is at 0 K. With the Fermi level near enough to the conduction-band bottom its energy is below zero, so it would form until it had pushed the Fermi level back.", "The level (+2/+1) lies inside r²SCAN's own valence band, and would leave the gap if it moved with that edge to HSE06's. By this method, the last hole at a charge of +2 is bound hardly more deeply, if at all, than one that traps itself in the perfect crystal, which gains 0.49 eV with its self-interaction avoided. So it may belong or pass to the host, and that charge may not be stable. Each charge's spin was chosen at a k-point that splits degenerate levels, and in PBEsol unless another came close there, so a higher one may be the true one. Only the nearest neighbours are listed, so longer bonds may be left out. HSE06 often makes so wide a gap too narrow, by a few tenths of an eV or, in the widest, by over 2 eV, so levels may lie further from one edge or both than is given, and one just inside the true gap may be missed. The edges' error also passes into the formation energies of charged states, and of those with a shallow or localised carrier.", "Separate calculations, on this crystal or similar ones, suggest that, at a charge of +2, +1, 0, −1 or −2, the vacancy may have a lower structure than this search found, in which an atom of another element has left its own site for the empty one. So the values that this is estimated to change most aren't given, and others may be off by some tenths of an eV. The other values and notes are for the structures that were found, which may persist behind a barrier that wasn't calculated.", "At one or more charges, the potentials at the distant atoms, on which the correction for the supercell's size is aligned, disagree among themselves. So that correction is unusually uncertain there, and the values that it's likeliest to spoil aren't given."]}, "run_times": {"this_property": ["Our DFT code, r²SCAN single point (10 atoms, 4×4×4 k-mesh): 4 s on 4 vCPUs (AMD EPYC 9R45).", "Our DFT code, HSE06 single point with band energies (10 atoms, 4×4×4 k-mesh, bands at 1 k-point): 20 s on 16 vCPUs (Intel Xeon).", "Our DFT code, r²SCAN single point with band energies (10 atoms, 5×5×5 k-mesh, bands at 4 k-points): 9 s on 4 vCPUs (Intel Xeon).", "Our DFT code, r²SCAN DFPT Γ-point phonons, permittivity and Born charges with their ground state (10 atoms, 4×4×4 k-mesh, further k-points of its own for the field's response): 54 s on 4 vCPUs (Intel Xeon Platinum 8488C).", "pydefect, finite-size charge corrections, 26 runs: 1 to 3 s each on 4 vCPUs, summing to 54 s.", "Its runs, timed or not, include those on the perfect crystal, and any on an element, but not those behind its hull of competing phases."]}}